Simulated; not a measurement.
{"material": "amorphous Zr₀.₇Sc₀.₃O₁.₁₃N₀.₄₈ on GaN", "family": "amorphous insulators on GaN and silicon carbide", "design": {"channel": "GaN", "host": "Zr", "guest": "Sc", "share": 0.3, "nitrogen": 0.3}, "what": "one periodic stack of amorphous Zr₀.₇Sc₀.₃O₁.₁₃N₀.₄₈ and GaN(0001), with two interfaces", "formula": "Ga120Sc13Zr30H18N143O54", "method": "Quenched from the melt with the learned potential PET-MAD, and partly relaxed in r²SCAN with the channel's inner planes held. The barriers use this stack's line-up, HSE06 edges for the channel, and dielectric-dependent PBE0 edges for the vibrating glass. The channel is two mirrored halves, whose backs are capped with hydrogen and face each other across a gap.", "check_against_measurements": {"summary": "Barriers for holes were compared with 18 photoemission values from three groups, mostly of simple oxides on GaN. A change of insulator within one group's values was 0.63 eV off, against 1.03 eV for predicting no change, but among the metal oxides alone it was hardly better than predicting no change. Barriers for electrons failed the same check (1.6 eV off, no better than no change), and oxynitrides, the interface's own dipole and the other properties are unchecked.", "properties": {"barrier for holes": {"bar": "missed, with an error in a change of 0.63 eV, where 0.5 was allowed and predicting no change gives 1.03", "least_change_taken_as_resolved": "0.65 eV"}}, "failed": {"barrier for electrons": "an error in a change of 1.63 eV, against a bar of 0.50 and 1.60 for predicting no change"}}, "caveats": ["The hybrid's gaps of these glasses can miss those of real films by about 2 eV either way. Silica's is 9.9 eV against a measured 8.9 (Afanas'ev and Stesmans, 2000), and MgO's barriers on GaN are 2.3 eV for holes and 0.1 for electrons, against a measured 1.2 and 2.8 (Supardan and colleagues, 2019)."], "caution": "Some of these results are doubtful; see the notes after them.", "against_photoemission": "This very pair wasn't compared. In the check's ZrO₂ on GaN, the insulator's conduction edge over the channel's valence edge is 0.32 eV below one group's measured value, and the barrier for holes is 0.75 eV above one group's measured value. Nitrogen moves the valence edge, and this design may miss by another amount.", "quench_ps": 13.8, "barriers_ev": {"electrons": 1.034, "holes": -0.271}, "r2scan_gap_at_one_k_point_ev": 1.793, "largest_force_left_ev_angstrom": 0.749, "structure_from_learned_potential": {"lattice_angstrom": [[9.567, 5.524, 0.0], [-9.567, 5.524, 0.0], [0.0, 0.0, 44.703]], "sites_fractional": [["Ga", 0.9983, 0.4991, 0.6272], ["Ga", 0.1663, 0.8323, 0.6246], ["Ga", 0.9982, 0.0012, 0.6278], ["Ga", 0.1663, 0.3364, 0.6257], ["Ga", 0.3325, 0.6687, 0.6284], ["Ga", 0.3343, 0.1687, 0.6274], ["Ga", 0.4994, 0.502, 0.6291], ["Ga", 0.6622, 0.8332, 0.6262], ["Ga", 0.4997, 0.0042, 0.6288], ["Ga", 0.664, 0.3341, 0.6295], ["Ga", 0.828, 0.6634, 0.6263], ["Ga", 0.8312, 0.1686, 0.6268], ["N", 0.1648, 0.6648, 0.6127], ["N", 0.3324, 0.0019, 0.6133], ["N", 0.1659, 0.1668, 0.6137], ["N", 0.3352, 0.5031, 0.6135], ["N", 0.4968, 0.837, 0.6133], ["N", 0.5001, 0.3363, 0.6142], ["N", 0.6644, 0.6666, 0.6131], ["N", 0.8324, 0.9999, 0.6131], ["N", 0.6626, 0.1692, 0.6135], ["N", 0.8305, 0.4981, 0.6138], ["N", 0.9968, 0.8325, 0.6137], ["N", 0.9992, 0.334, 0.6123], ["Ga", 0.1666, 0.6656, 0.5692], ["Ga", 0.3342, 0.0008, 0.5693], ["Ga", 0.1667, 0.1665, 0.5695], ["Ga", 0.3343, 0.5009, 0.5697], ["Ga", 0.4992, 0.8341, 0.5697], ["Ga", 0.5006, 0.3342, 0.57], ["Ga", 0.666, 0.6664, 0.5693], ["Ga", 0.8334, 0.0001, 0.5694], ["Ga", 0.6657, 0.167, 0.5698], ["Ga", 0.8328, 0.499, 0.5697], ["Ga", 0.9993, 0.8334, 0.5694], ["Ga", 0.9998, 0.3334, 0.5691], ["N", 0.0, 0.5, 0.5552], ["N", 0.1667, 0.8333, 0.5552], ["N", 0.0, 0.0, 0.5552], ["N", 0.1667, 0.3333, 0.5552], ["N", 0.3333, 0.6667, 0.5552], ["N", 0.3333, 0.1667, 0.5552], ["N", 0.5, 0.5, 0.5552], ["N", 0.6667, 0.8333, 0.5552], ["N", 0.5, 0.0, 0.5552], ["N", 0.6667, 0.3333, 0.5552], ["N", 0.8333, 0.6667, 0.5552], ["N", 0.8333, 0.1667, 0.5552], ["Ga", 0.0, 0.5, 0.5115], ["Ga", 0.1667, 0.8333, 0.5115], ["Ga", 0.0, 0.0, 0.5115], ["Ga", 0.1667, 0.3333, 0.5115], ["Ga", 0.3333, 0.6667, 0.5115], ["Ga", 0.3333, 0.1667, 0.5115], ["Ga", 0.5, 0.5, 0.5115], ["Ga", 0.6667, 0.8333, 0.5115], ["Ga", 0.5, 0.0, 0.5115], ["Ga", 0.6667, 0.3333, 0.5115], ["Ga", 0.8333, 0.6667, 0.5115], ["Ga", 0.8333, 0.1667, 0.5115], ["N", 0.1667, 0.6667, 0.4971], ["N", 0.3333, 1.0, 0.4971], ["N", 0.1667, 0.1667, 0.4971], ["N", 0.3333, 0.5, 0.4971], ["N", 0.5, 0.8333, 0.4971], ["N", 0.5, 0.3333, 0.4971], ["N", 0.6667, 0.6667, 0.4971], ["N", 0.8333, 1.0, 0.4971], ["N", 0.6667, 0.1667, 0.4971], ["N", 0.8333, 0.5, 0.4971], ["N", 0.0, 0.8333, 0.4971], ["N", 1.0, 0.3333, 0.4971], ["Ga", 0.1667, 0.6667, 0.4534], ["Ga", 0.3333, 1.0, 0.4534], ["Ga", 0.1667, 0.1667, 0.4534], ["Ga", 0.3333, 0.5, 0.4534], ["Ga", 0.5, 0.8333, 0.4534], ["Ga", 0.5, 0.3333, 0.4534], ["Ga", 0.6667, 0.6667, 0.4534], ["Ga", 0.8333, 1.0, 0.4534], ["Ga", 0.6667, 0.1667, 0.4534], ["Ga", 0.8333, 0.5, 0.4534], ["Ga", 0.0, 0.8333, 0.4534], ["Ga", 1.0, 0.3333, 0.4534], ["N", 0.0, 0.5, 0.439], ["N", 0.1667, 0.8333, 0.439], ["N", 0.0, 0.0, 0.439], ["N", 0.1667, 0.3333, 0.439], ["N", 0.3333, 0.6667, 0.439], ["N", 0.3333, 0.1667, 0.439], ["N", 0.5, 0.5, 0.439], ["N", 0.6667, 0.8333, 0.439], ["N", 0.5, 0.0, 0.439], ["N", 0.6667, 0.3333, 0.439], ["N", 0.8333, 0.6667, 0.439], ["N", 0.8333, 0.1667, 0.439], ["Ga", 0.0, 0.5, 0.3953], ["Ga", 0.1667, 0.8333, 0.3953], ["Ga", 0.0, 0.0, 0.3953], ["Ga", 0.1667, 0.3333, 0.3953], ["Ga", 0.3333, 0.6667, 0.3953], ["Ga", 0.3333, 0.1667, 0.3953], ["Ga", 0.5, 0.5, 0.3953], ["Ga", 0.6667, 0.8333, 0.3953], ["Ga", 0.5, 0.0, 0.3953], ["Ga", 0.6667, 0.3333, 0.3953], ["Ga", 0.8333, 0.6667, 0.3953], ["Ga", 0.8333, 0.1667, 0.3953], ["N", 0.1667, 0.6667, 0.3809], ["N", 0.3333, 1.0, 0.3809], ["N", 0.1667, 0.1667, 0.3809], ["N", 0.3333, 0.5, 0.3809], ["N", 0.5, 0.8333, 0.3809], ["N", 0.5, 0.3333, 0.3809], ["N", 0.6667, 0.6667, 0.3809], ["N", 0.8333, 1.0, 0.3809], ["N", 0.6667, 0.1667, 0.3809], ["N", 0.8333, 0.5, 0.3809], ["N", 0.0, 0.8333, 0.3809], ["N", 1.0, 0.3333, 0.3809], ["H", 0.3333, 1.0, 0.3581], ["H", 0.1667, 0.1667, 0.3581], ["H", 0.3333, 0.5, 0.3581], ["H", 0.5, 0.8333, 0.3581], ["H", 0.6667, 0.6667, 0.3581], ["H", 0.6667, 0.1667, 0.3581], ["H", 0.8333, 0.5, 0.3581], ["H", 0.0, 0.8333, 0.3581], ["H", 1.0, 0.3333, 0.3581], ["Ga", 0.0044, 0.4997, 0.001], ["Ga", 0.1747, 0.8321, 0.9986], ["Ga", 0.0044, 0.9962, 0.9998], ["Ga", 0.1732, 0.3311, 0.0013], ["Ga", 0.3396, 0.6637, 0.0019], ["Ga", 0.3383, 0.1635, 0.0012], ["Ga", 0.5071, 0.4981, 0.0015], ["Ga", 0.6714, 0.8318, 0.9988], ["Ga", 0.5062, 0.9984, 0.9987], ["Ga", 0.6732, 0.329, 0.0002], ["Ga", 0.8395, 0.6663, 0.9995], ["Ga", 0.8387, 0.1635, 0.0004], ["N", 0.1714, 0.6642, 0.0144], ["N", 0.3393, 0.9983, 0.0143], ["N", 0.17, 0.1635, 0.0143], ["N", 0.3387, 0.4966, 0.0147], ["N", 0.5052, 0.8317, 0.0145], ["N", 0.5066, 0.3307, 0.0143], ["N", 0.6728, 0.6649, 0.0144], ["N", 0.8395, 0.9987, 0.0142], ["N", 0.6726, 0.164, 0.0142], ["N", 0.8365, 0.4985, 0.0139], ["N", 0.0062, 0.8313, 0.0136], ["N", 0.0054, 0.3319, 0.014], ["Ga", 0.1672, 0.6669, 0.0582], ["Ga", 0.334, 0.9992, 0.0579], ["Ga", 0.1667, 0.1657, 0.0582], ["Ga", 0.3341, 0.4998, 0.0586], ["Ga", 0.5014, 0.8338, 0.058], ["Ga", 0.501, 0.333, 0.0583], ["Ga", 0.668, 0.6671, 0.058], ["Ga", 0.8341, 0.9996, 0.0579], ["Ga", 0.6671, 0.1659, 0.0581], ["Ga", 0.8334, 0.5001, 0.058], ["Ga", 0.0009, 0.8331, 0.0578], ["Ga", 0.0003, 0.3329, 0.0582], ["N", 0.0, 0.5, 0.0724], ["N", 0.1667, 0.8333, 0.0724], ["N", 0.0, 0.0, 0.0724], ["N", 0.1667, 0.3333, 0.0724], ["N", 0.3333, 0.6667, 0.0724], ["N", 0.3333, 0.1667, 0.0724], ["N", 0.5, 0.5, 0.0724], ["N", 0.6667, 0.8333, 0.0724], ["N", 0.5, 0.0, 0.0724], ["N", 0.6667, 0.3333, 0.0724], ["N", 0.8333, 0.6667, 0.0724], ["N", 0.8333, 0.1667, 0.0724], ["Ga", 0.0, 0.5, 0.1162], ["Ga", 0.1667, 0.8333, 0.1162], ["Ga", 0.0, 0.0, 0.1162], ["Ga", 0.1667, 0.3333, 0.1162], ["Ga", 0.3333, 0.6667, 0.1162], ["Ga", 0.3333, 0.1667, 0.1162], ["Ga", 0.5, 0.5, 0.1162], ["Ga", 0.6667, 0.8333, 0.1162], ["Ga", 0.5, 0.0, 0.1162], ["Ga", 0.6667, 0.3333, 0.1162], ["Ga", 0.8333, 0.6667, 0.1162], ["Ga", 0.8333, 0.1667, 0.1162], ["N", 0.1667, 0.6667, 0.1305], ["N", 0.3333, 1.0, 0.1305], ["N", 0.1667, 0.1667, 0.1305], ["N", 0.3333, 0.5, 0.1305], ["N", 0.5, 0.8333, 0.1305], ["N", 0.5, 0.3333, 0.1305], ["N", 0.6667, 0.6667, 0.1305], ["N", 0.8333, 1.0, 0.1305], ["N", 0.6667, 0.1667, 0.1305], ["N", 0.8333, 0.5, 0.1305], ["N", 0.0, 0.8333, 0.1305], ["N", 1.0, 0.3333, 0.1305], ["Ga", 0.1667, 0.6667, 0.1743], ["Ga", 0.3333, 1.0, 0.1743], ["Ga", 0.1667, 0.1667, 0.1743], ["Ga", 0.3333, 0.5, 0.1743], ["Ga", 0.5, 0.8333, 0.1743], ["Ga", 0.5, 0.3333, 0.1743], ["Ga", 0.6667, 0.6667, 0.1743], ["Ga", 0.8333, 1.0, 0.1743], ["Ga", 0.6667, 0.1667, 0.1743], ["Ga", 0.8333, 0.5, 0.1743], ["Ga", 0.0, 0.8333, 0.1743], ["Ga", 1.0, 0.3333, 0.1743], ["N", 0.0, 0.5, 0.1886], ["N", 0.1667, 0.8333, 0.1886], ["N", 0.0, 0.0, 0.1886], ["N", 0.1667, 0.3333, 0.1886], ["N", 0.3333, 0.6667, 0.1886], ["N", 0.3333, 0.1667, 0.1886], ["N", 0.5, 0.5, 0.1886], ["N", 0.6667, 0.8333, 0.1886], ["N", 0.5, 0.0, 0.1886], ["N", 0.6667, 0.3333, 0.1886], ["N", 0.8333, 0.6667, 0.1886], ["N", 0.8333, 0.1667, 0.1886], ["Ga", 0.0, 0.5, 0.2324], ["Ga", 0.1667, 0.8333, 0.2324], ["Ga", 0.0, 0.0, 0.2324], ["Ga", 0.1667, 0.3333, 0.2324], ["Ga", 0.3333, 0.6667, 0.2324], ["Ga", 0.3333, 0.1667, 0.2324], ["Ga", 0.5, 0.5, 0.2324], ["Ga", 0.6667, 0.8333, 0.2324], ["Ga", 0.5, 0.0, 0.2324], ["Ga", 0.6667, 0.3333, 0.2324], ["Ga", 0.8333, 0.6667, 0.2324], ["Ga", 0.8333, 0.1667, 0.2324], ["N", 0.1667, 0.6667, 0.2467], ["N", 0.3333, 1.0, 0.2467], ["N", 0.1667, 0.1667, 0.2467], ["N", 0.3333, 0.5, 0.2467], ["N", 0.5, 0.8333, 0.2467], ["N", 0.5, 0.3333, 0.2467], ["N", 0.6667, 0.6667, 0.2467], ["N", 0.8333, 1.0, 0.2467], ["N", 0.6667, 0.1667, 0.2467], ["N", 0.8333, 0.5, 0.2467], ["N", 0.0, 0.8333, 0.2467], ["N", 1.0, 0.3333, 0.2467], ["H", 0.3333, 1.0, 0.2695], ["H", 0.1667, 0.1667, 0.2695], ["H", 0.3333, 0.5, 0.2695], ["H", 0.5, 0.8333, 0.2695], ["H", 0.6667, 0.6667, 0.2695], ["H", 0.6667, 0.1667, 0.2695], ["H", 0.8333, 0.5, 0.2695], ["H", 0.0, 0.8333, 0.2695], ["H", 1.0, 0.3333, 0.2695], ["O", 0.3563, 0.3284, 0.9095], ["Zr", 0.4689, 0.1666, 0.7021], ["Zr", 0.9966, 0.6596, 0.8588], ["Zr", 0.7372, 0.5749, 0.8141], ["Zr", 0.9966, 0.822, 0.6868], ["O", 0.4713, 0.0153, 0.6707], ["O", 0.1224, 0.556, 0.7742], ["N", 0.8912, 0.7508, 0.8362], ["Zr", 0.1636, 0.9926, 0.7565], ["O", 0.0341, 0.2913, 0.8375], ["O", 0.1731, 0.3415, 0.6678], ["Zr", 0.7312, 0.3075, 0.7677], ["O", 0.7386, 0.1506, 0.8456], ["O", 0.4111, 0.8306, 0.7807], ["Zr", 0.3355, 0.378, 0.7552], ["Sc", 0.8445, 0.9871, 0.9336], ["Zr", 0.9016, 0.1846, 0.8748], ["O", 0.4974, 0.3522, 0.7247], ["O", 0.6546, 0.1891, 0.7243], ["Zr", 0.6806, 0.6722, 0.9326], ["O", 0.3977, 0.574, 0.7791], ["N", 0.6965, 0.8274, 0.9579], ["O", 0.3783, 0.8168, 0.893], ["N", 0.8625, 0.3193, 0.9042], ["N", 0.9736, 0.9957, 0.7822], ["Sc", 0.5055, 0.6809, 0.694], ["N", 0.2505, 0.0273, 0.7966], ["O", 0.3472, 0.6557, 0.9594], ["N", 0.859, 0.2392, 0.783], ["O", 0.1682, 0.6688, 0.7203], ["N", 0.5378, 0.1736, 0.8994], ["Zr", 0.554, 0.9527, 0.8633], ["N", 0.8179, 0.0171, 0.7308], ["Zr", 0.01, 0.4313, 0.8107], ["N", 0.5121, 0.6265, 0.9023], ["N", 0.3126, 0.9972, 0.7227], ["O", 0.6733, 0.6842, 0.719], ["O", 0.1094, 0.7888, 0.7784], ["Zr", 0.3544, 0.8245, 0.9383], ["O", 0.02, 0.1758, 0.9103], ["Zr", 0.6724, 0.1362, 0.9281], ["O", 0.7037, 0.4978, 0.8603], ["Zr", 0.663, 0.514, 0.7012], ["Sc", 0.7719, 0.8137, 0.8624], ["Sc", 0.5758, 0.9821, 0.7532], ["N", 0.9983, 0.3502, 0.722], ["O", 0.8317, 0.6579, 0.6692], ["N", 0.7198, 0.0181, 0.8986], ["O", 0.812, 0.484, 0.7273], ["Zr", 0.6704, 0.3024, 0.8567], ["N", 0.5154, 0.9947, 0.9563], ["O", 0.0193, 0.9974, 0.9568], ["Zr", 0.2879, 0.6172, 0.8671], ["Zr", 0.0403, 0.8266, 0.9297], ["O", 0.9193, 0.0161, 0.8485], ["O", 0.6508, 0.832, 0.6674], ["O", 0.1916, 0.4951, 0.9074], ["Sc", 0.1766, 0.1832, 0.6884], ["O", 0.3398, 0.1831, 0.6695], ["O", 0.8747, 0.5136, 0.7859], ["O", 0.8448, 0.8274, 0.9068], ["O", 0.6622, 0.479, 0.9148], ["Zr", 0.0074, 0.6257, 0.7519], ["Zr", 0.3263, 0.84, 0.6943], ["Sc", 0.5083, 0.476, 0.8711], ["Zr", 0.5506, 0.7269, 0.8042], ["O", 0.9864, 0.4793, 0.9593], ["N", 0.3287, 0.6735, 0.6706], ["O", 0.9758, 0.8117, 0.732], ["O", 0.343, 0.1825, 0.9598], ["O", 0.9936, 0.4808, 0.6688], ["N", 0.1795, 0.188, 0.7345], ["Zr", 0.0563, 0.9566, 0.8244], ["Zr", 0.99, 0.1981, 0.7508], ["O", 0.5506, 0.127, 0.7761], ["O", 0.4624, 0.2782, 0.8517], ["N", 0.6919, 0.6771, 0.7829], ["N", 0.8163, 0.1676, 0.668], ["O", 0.4197, 0.7701, 0.8381], ["O", 0.8545, 0.6637, 0.9566], ["Zr", 0.8084, 0.8488, 0.7552], ["O", 0.1594, 0.8249, 0.667], ["O", 0.1557, 0.3281, 0.7825], ["N", 0.1488, 0.6194, 0.8378], ["N", 0.9944, 0.6599, 0.9036], ["Sc", 0.3129, 0.662, 0.7545], ["N", 0.1859, 0.8236, 0.9566], ["Zr", 0.1593, 0.4902, 0.6936], ["O", 0.3935, 0.3291, 0.7931], ["Sc", 0.448, 0.1839, 0.8064], ["O", 0.6766, 0.3151, 0.9574], ["O", 0.1808, 0.3333, 0.9582], ["O", 0.6605, 0.3444, 0.6726], ["Sc", 0.8212, 0.0598, 0.8119], ["O", 0.679, 0.9149, 0.7807], ["Sc", 0.2333, 0.3093, 0.8232], ["Zr", 0.0193, 0.3499, 0.9339], ["O", 0.8504, 0.1653, 0.9575], ["O", 0.8837, 0.4415, 0.8429], ["O", 0.3287, 0.5209, 0.7224], ["Sc", 0.8479, 0.4974, 0.9294], ["O", 0.1946, 0.1388, 0.8474], ["N", 0.1648, 0.8752, 0.8503], ["O", 0.1887, 0.0121, 0.9081], ["O", 0.3299, 0.4707, 0.851], ["Sc", 0.1816, 0.1622, 0.933], ["Zr", 0.2808, 0.8482, 0.8161], ["Zr", 0.5084, 0.297, 0.9317], ["O", 0.5247, 0.5246, 0.6707], ["Sc", 0.8107, 0.0002, 0.686], ["O", 0.4687, 0.82, 0.7226], ["Zr", 0.829, 0.314, 0.695], ["Zr", 0.3166, 0.0741, 0.8699], ["N", 0.4477, 0.0338, 0.8401], ["Zr", 0.3595, 0.5073, 0.9315], ["O", 0.6702, 0.8924, 0.8372], ["O", 0.6532, 0.3453, 0.8091], ["O", 0.5104, 0.4978, 0.9593], ["O", 0.6016, 0.6328, 0.8389], ["N", 0.0003, 0.9967, 0.6719]]}, "structure_after_r2scan": {"lattice_angstrom": [[9.567, 5.524, 0.0], [-9.567, 5.524, 0.0], [0.0, 0.0, 44.703]], "sites_fractional": [["Ga", 0.9983, 0.5025, 0.6271], ["Ga", 0.1674, 0.8356, 0.6249], ["Ga", 0.998, 0.006, 0.6276], ["Ga", 0.1662, 0.3414, 0.6262], ["Ga", 0.3324, 0.6735, 0.6295], ["Ga", 0.3348, 0.1733, 0.6273], ["Ga", 0.4995, 0.5067, 0.6295], ["Ga", 0.6621, 0.8371, 0.6265], ["Ga", 0.4994, 0.0073, 0.6294], ["Ga", 0.6643, 0.3382, 0.6294], ["Ga", 0.8276, 0.6666, 0.6254], ["Ga", 0.8308, 0.1723, 0.6279], ["N", 0.1645, 0.6679, 0.6127], ["N", 0.3329, 0.0057, 0.6133], ["N", 0.1666, 0.1721, 0.6136], ["N", 0.3353, 0.5074, 0.6137], ["N", 0.4967, 0.8407, 0.6135], ["N", 0.5009, 0.341, 0.614], ["N", 0.664, 0.6706, 0.6128], ["N", 0.8315, 0.0038, 0.6131], ["N", 0.6624, 0.1722, 0.6138], ["N", 0.8307, 0.5011, 0.6134], ["N", 0.9978, 0.8364, 0.6136], ["N", 0.9988, 0.337, 0.6125], ["Ga", 0.1668, 0.666, 0.5694], ["Ga", 0.3344, 0.0013, 0.5696], ["Ga", 0.1668, 0.1674, 0.5697], ["Ga", 0.3344, 0.5016, 0.5701], ["Ga", 0.4989, 0.8344, 0.57], ["Ga", 0.5009, 0.335, 0.5702], ["Ga", 0.6655, 0.6668, 0.5694], ["Ga", 0.833, 0.0007, 0.5697], ["Ga", 0.6656, 0.1672, 0.5702], ["Ga", 0.8327, 0.4991, 0.5696], ["Ga", 0.9996, 0.8339, 0.5695], ["Ga", 0.9996, 0.3335, 0.5694], ["N", 0.0, 0.5, 0.5552], ["N", 0.1667, 0.8333, 0.5552], ["N", 0.0, 0.0, 0.5552], ["N", 0.1667, 0.3333, 0.5552], ["N", 0.3333, 0.6667, 0.5552], ["N", 0.3333, 0.1667, 0.5552], ["N", 0.5, 0.5, 0.5552], ["N", 0.6667, 0.8333, 0.5552], ["N", 0.5, 0.0, 0.5552], ["N", 0.6667, 0.3333, 0.5552], ["N", 0.8333, 0.6667, 0.5552], ["N", 0.8333, 0.1667, 0.5552], ["Ga", 0.0, 0.5, 0.5115], ["Ga", 0.1667, 0.8333, 0.5115], ["Ga", 0.0, 0.0, 0.5115], ["Ga", 0.1667, 0.3333, 0.5115], ["Ga", 0.3333, 0.6667, 0.5115], ["Ga", 0.3333, 0.1667, 0.5115], ["Ga", 0.5, 0.5, 0.5115], ["Ga", 0.6667, 0.8333, 0.5115], ["Ga", 0.5, 0.0, 0.5115], ["Ga", 0.6667, 0.3333, 0.5115], ["Ga", 0.8333, 0.6667, 0.5115], ["Ga", 0.8333, 0.1667, 0.5115], ["N", 0.1667, 0.6667, 0.4971], ["N", 0.3333, 1.0, 0.4971], ["N", 0.1667, 0.1667, 0.4971], ["N", 0.3333, 0.5, 0.4971], ["N", 0.5, 0.8333, 0.4971], ["N", 0.5, 0.3333, 0.4971], ["N", 0.6667, 0.6667, 0.4971], ["N", 0.8333, 1.0, 0.4971], ["N", 0.6667, 0.1667, 0.4971], ["N", 0.8333, 0.5, 0.4971], ["N", 0.0, 0.8333, 0.4971], ["N", 1.0, 0.3333, 0.4971], ["Ga", 0.1667, 0.6667, 0.4534], ["Ga", 0.3333, 1.0, 0.4534], ["Ga", 0.1667, 0.1667, 0.4534], ["Ga", 0.3333, 0.5, 0.4534], ["Ga", 0.5, 0.8333, 0.4534], ["Ga", 0.5, 0.3333, 0.4534], ["Ga", 0.6667, 0.6667, 0.4534], ["Ga", 0.8333, 1.0, 0.4534], ["Ga", 0.6667, 0.1667, 0.4534], ["Ga", 0.8333, 0.5, 0.4534], ["Ga", 0.0, 0.8333, 0.4534], ["Ga", 1.0, 0.3333, 0.4534], ["N", 0.0, 0.5, 0.439], ["N", 0.1667, 0.8333, 0.439], ["N", 0.0, 0.0, 0.439], ["N", 0.1667, 0.3333, 0.439], ["N", 0.3333, 0.6667, 0.439], ["N", 0.3333, 0.1667, 0.439], ["N", 0.5, 0.5, 0.439], ["N", 0.6667, 0.8333, 0.439], ["N", 0.5, 0.0, 0.439], ["N", 0.6667, 0.3333, 0.439], ["N", 0.8333, 0.6667, 0.439], ["N", 0.8333, 0.1667, 0.439], ["Ga", 0.0, 0.5, 0.3953], ["Ga", 0.1667, 0.8333, 0.3953], ["Ga", 0.0, 0.0, 0.3953], ["Ga", 0.1667, 0.3333, 0.3953], ["Ga", 0.3333, 0.6667, 0.3953], ["Ga", 0.3333, 0.1667, 0.3953], ["Ga", 0.5, 0.5, 0.3953], ["Ga", 0.6667, 0.8333, 0.3953], ["Ga", 0.5, 0.0, 0.3953], ["Ga", 0.6667, 0.3333, 0.3953], ["Ga", 0.8333, 0.6667, 0.3953], ["Ga", 0.8333, 0.1667, 0.3953], ["N", 0.1667, 0.6667, 0.3809], ["N", 0.3333, 1.0, 0.3809], ["N", 0.1667, 0.1667, 0.3809], ["N", 0.3333, 0.5, 0.3809], ["N", 0.5, 0.8333, 0.3809], ["N", 0.5, 0.3333, 0.3809], ["N", 0.6667, 0.6667, 0.3809], ["N", 0.8333, 1.0, 0.3809], ["N", 0.6667, 0.1667, 0.3809], ["N", 0.8333, 0.5, 0.3809], ["N", 0.0, 0.8333, 0.3809], ["N", 1.0, 0.3333, 0.3809], ["H", 0.3333, 1.0, 0.3581], ["H", 0.1667, 0.1667, 0.3581], ["H", 0.3333, 0.5, 0.3581], ["H", 0.5, 0.8333, 0.3581], ["H", 0.6667, 0.6667, 0.3581], ["H", 0.6667, 0.1667, 0.3581], ["H", 0.8333, 0.5, 0.3581], ["H", 0.0, 0.8333, 0.3581], ["H", 1.0, 0.3333, 0.3581], ["Ga", 0.0023, 0.4982, 0.0009], ["Ga", 0.1728, 0.8313, 0.9985], ["Ga", 0.0028, 0.9949, 0.9997], ["Ga", 0.1707, 0.3291, 0.0012], ["Ga", 0.3374, 0.6624, 0.0017], ["Ga", 0.3363, 0.1624, 0.0009], ["Ga", 0.5053, 0.4973, 0.0015], ["Ga", 0.6691, 0.8297, 0.9985], ["Ga", 0.5037, 0.9962, 0.9986], ["Ga", 0.6704, 0.327, 0.9999], ["Ga", 0.8374, 0.6646, 0.9994], ["Ga", 0.8365, 0.1621, 0.0003], ["N", 0.1696, 0.663, 0.0145], ["N", 0.3377, 0.9975, 0.0144], ["N", 0.1684, 0.1621, 0.0144], ["N", 0.3367, 0.4952, 0.0149], ["N", 0.5035, 0.83, 0.0146], ["N", 0.5048, 0.3297, 0.0143], ["N", 0.6715, 0.6637, 0.0146], ["N", 0.8378, 0.9973, 0.0142], ["N", 0.6706, 0.1625, 0.0143], ["N", 0.8342, 0.4967, 0.014], ["N", 0.0042, 0.83, 0.0137], ["N", 0.0035, 0.3304, 0.0142], ["Ga", 0.167, 0.6668, 0.058], ["Ga", 0.334, 0.9993, 0.0577], ["Ga", 0.1665, 0.1656, 0.0581], ["Ga", 0.3338, 0.4997, 0.0585], ["Ga", 0.5011, 0.8337, 0.0578], ["Ga", 0.5008, 0.3328, 0.0581], ["Ga", 0.6678, 0.6671, 0.0579], ["Ga", 0.8338, 0.9994, 0.0577], ["Ga", 0.6667, 0.1657, 0.0579], ["Ga", 0.8329, 0.4998, 0.0579], ["Ga", 0.0007, 0.8329, 0.0576], ["Ga", 0.0001, 0.3328, 0.058], ["N", 0.0, 0.5, 0.0724], ["N", 0.1667, 0.8333, 0.0724], ["N", 0.0, 0.0, 0.0724], ["N", 0.1667, 0.3333, 0.0724], ["N", 0.3333, 0.6667, 0.0724], ["N", 0.3333, 0.1667, 0.0724], ["N", 0.5, 0.5, 0.0724], ["N", 0.6667, 0.8333, 0.0724], ["N", 0.5, 0.0, 0.0724], ["N", 0.6667, 0.3333, 0.0724], ["N", 0.8333, 0.6667, 0.0724], ["N", 0.8333, 0.1667, 0.0724], ["Ga", 0.0, 0.5, 0.1162], ["Ga", 0.1667, 0.8333, 0.1162], ["Ga", 0.0, 0.0, 0.1162], ["Ga", 0.1667, 0.3333, 0.1162], ["Ga", 0.3333, 0.6667, 0.1162], ["Ga", 0.3333, 0.1667, 0.1162], ["Ga", 0.5, 0.5, 0.1162], ["Ga", 0.6667, 0.8333, 0.1162], ["Ga", 0.5, 0.0, 0.1162], ["Ga", 0.6667, 0.3333, 0.1162], ["Ga", 0.8333, 0.6667, 0.1162], ["Ga", 0.8333, 0.1667, 0.1162], ["N", 0.1667, 0.6667, 0.1305], ["N", 0.3333, 1.0, 0.1305], ["N", 0.1667, 0.1667, 0.1305], ["N", 0.3333, 0.5, 0.1305], ["N", 0.5, 0.8333, 0.1305], ["N", 0.5, 0.3333, 0.1305], ["N", 0.6667, 0.6667, 0.1305], ["N", 0.8333, 1.0, 0.1305], ["N", 0.6667, 0.1667, 0.1305], ["N", 0.8333, 0.5, 0.1305], ["N", 0.0, 0.8333, 0.1305], ["N", 1.0, 0.3333, 0.1305], ["Ga", 0.1667, 0.6667, 0.1743], ["Ga", 0.3333, 1.0, 0.1743], ["Ga", 0.1667, 0.1667, 0.1743], ["Ga", 0.3333, 0.5, 0.1743], ["Ga", 0.5, 0.8333, 0.1743], ["Ga", 0.5, 0.3333, 0.1743], ["Ga", 0.6667, 0.6667, 0.1743], ["Ga", 0.8333, 1.0, 0.1743], ["Ga", 0.6667, 0.1667, 0.1743], ["Ga", 0.8333, 0.5, 0.1743], ["Ga", 0.0, 0.8333, 0.1743], ["Ga", 1.0, 0.3333, 0.1743], ["N", 0.0, 0.5, 0.1886], ["N", 0.1667, 0.8333, 0.1886], ["N", 0.0, 0.0, 0.1886], ["N", 0.1667, 0.3333, 0.1886], ["N", 0.3333, 0.6667, 0.1886], ["N", 0.3333, 0.1667, 0.1886], ["N", 0.5, 0.5, 0.1886], ["N", 0.6667, 0.8333, 0.1886], ["N", 0.5, 0.0, 0.1886], ["N", 0.6667, 0.3333, 0.1886], ["N", 0.8333, 0.6667, 0.1886], ["N", 0.8333, 0.1667, 0.1886], ["Ga", 0.0, 0.5, 0.2324], ["Ga", 0.1667, 0.8333, 0.2324], ["Ga", 0.0, 0.0, 0.2324], ["Ga", 0.1667, 0.3333, 0.2324], ["Ga", 0.3333, 0.6667, 0.2324], ["Ga", 0.3333, 0.1667, 0.2324], ["Ga", 0.5, 0.5, 0.2324], ["Ga", 0.6667, 0.8333, 0.2324], ["Ga", 0.5, 0.0, 0.2324], ["Ga", 0.6667, 0.3333, 0.2324], ["Ga", 0.8333, 0.6667, 0.2324], ["Ga", 0.8333, 0.1667, 0.2324], ["N", 0.1667, 0.6667, 0.2467], ["N", 0.3333, 1.0, 0.2467], ["N", 0.1667, 0.1667, 0.2467], ["N", 0.3333, 0.5, 0.2467], ["N", 0.5, 0.8333, 0.2467], ["N", 0.5, 0.3333, 0.2467], ["N", 0.6667, 0.6667, 0.2467], ["N", 0.8333, 1.0, 0.2467], ["N", 0.6667, 0.1667, 0.2467], ["N", 0.8333, 0.5, 0.2467], ["N", 0.0, 0.8333, 0.2467], ["N", 1.0, 0.3333, 0.2467], ["H", 0.3333, 1.0, 0.2695], ["H", 0.1667, 0.1667, 0.2695], ["H", 0.3333, 0.5, 0.2695], ["H", 0.5, 0.8333, 0.2695], ["H", 0.6667, 0.6667, 0.2695], ["H", 0.6667, 0.1667, 0.2695], ["H", 0.8333, 0.5, 0.2695], ["H", 0.0, 0.8333, 0.2695], ["H", 1.0, 0.3333, 0.2695], ["O", 0.3508, 0.3216, 0.91], ["Zr", 0.4754, 0.1798, 0.7007], ["Zr", 0.9938, 0.6435, 0.8601], ["Zr", 0.7386, 0.5707, 0.8134], ["Zr", 0.996, 0.8297, 0.685], ["O", 0.473, 0.0233, 0.6711], ["O", 0.1445, 0.6299, 0.7814], ["N", 0.8865, 0.7336, 0.8389], ["Zr", 0.1717, 0.0207, 0.7537], ["O", 0.0155, 0.2705, 0.8359], ["O", 0.1727, 0.3522, 0.6681], ["Zr", 0.7236, 0.2961, 0.7686], ["O", 0.7306, 0.1429, 0.8469], ["O", 0.4333, 0.8241, 0.7832], ["Zr", 0.3521, 0.3903, 0.7525], ["Sc", 0.8395, 0.9817, 0.9338], ["Zr", 0.8951, 0.1817, 0.8754], ["O", 0.5015, 0.3667, 0.7245], ["O", 0.6591, 0.208, 0.7243], ["Zr", 0.6739, 0.6661, 0.9318], ["O", 0.3977, 0.5668, 0.7789], ["N", 0.6903, 0.8208, 0.9578], ["O", 0.3779, 0.8121, 0.8934], ["N", 0.86, 0.3149, 0.9046], ["N", 0.9886, 0.027, 0.783], ["Sc", 0.5065, 0.6931, 0.6944], ["N", 0.2446, 0.9696, 0.7908], ["O", 0.3419, 0.6516, 0.9597], ["N", 0.8488, 0.227, 0.7834], ["O", 0.1691, 0.6819, 0.7227], ["N", 0.5341, 0.165, 0.8994], ["Zr", 0.5543, 0.9453, 0.8633], ["N", 0.82, 0.0198, 0.732], ["Zr", 0.0153, 0.4342, 0.8084], ["N", 0.5033, 0.6162, 0.902], ["N", 0.3122, 0.0164, 0.7209], ["O", 0.6823, 0.7004, 0.7186], ["O", 0.9792, 0.7753, 0.7808], ["Zr", 0.3494, 0.8193, 0.938], ["O", 0.0166, 0.1725, 0.9104], ["Zr", 0.6666, 0.1296, 0.9281], ["O", 0.6941, 0.4815, 0.8605], ["Zr", 0.669, 0.5307, 0.7005], ["Sc", 0.7762, 0.8108, 0.8623], ["Sc", 0.5957, 0.9802, 0.7547], ["N", 0.9967, 0.3664, 0.7235], ["O", 0.8284, 0.6662, 0.6676], ["N", 0.7184, 0.0137, 0.8991], ["O", 0.8324, 0.525, 0.7234], ["Zr", 0.6582, 0.2891, 0.8544], ["N", 0.5107, 0.9878, 0.9566], ["O", 0.0161, 0.9941, 0.9572], ["Zr", 0.2914, 0.6005, 0.8681], ["Zr", 0.0347, 0.8209, 0.9296], ["O", 0.9267, 0.0009, 0.8479], ["O", 0.6517, 0.8429, 0.6675], ["O", 0.1885, 0.4892, 0.9082], ["Sc", 0.1774, 0.1928, 0.6876], ["O", 0.3441, 0.1983, 0.6687], ["O", 0.8763, 0.4958, 0.7836], ["O", 0.8394, 0.8224, 0.9075], ["O", 0.6563, 0.4728, 0.9156], ["Zr", 0.0002, 0.6474, 0.7535], ["Zr", 0.3244, 0.8505, 0.6962], ["Sc", 0.5007, 0.461, 0.8695], ["Zr", 0.5527, 0.7244, 0.8038], ["O", 0.9802, 0.4725, 0.9599], ["N", 0.3287, 0.6852, 0.6714], ["O", 0.9993, 0.8511, 0.729], ["O", 0.3382, 0.1772, 0.9598], ["O", 0.9963, 0.4903, 0.6686], ["N", 0.1819, 0.2113, 0.7334], ["Zr", 0.0475, 0.9237, 0.8199], ["Zr", 0.9875, 0.2064, 0.7514], ["O", 0.5452, 0.1129, 0.776], ["O", 0.4542, 0.2634, 0.8519], ["N", 0.6882, 0.6687, 0.782], ["N", 0.8217, 0.1773, 0.6692], ["O", 0.4219, 0.7561, 0.8398], ["O", 0.8495, 0.6596, 0.957], ["Zr", 0.8232, 0.8493, 0.7576], ["O", 0.1617, 0.8337, 0.6669], ["O", 0.1405, 0.3589, 0.7837], ["N", 0.1475, 0.5995, 0.8408], ["N", 0.9884, 0.6517, 0.9048], ["Sc", 0.3138, 0.6659, 0.7558], ["N", 0.1819, 0.8209, 0.9568], ["Zr", 0.1593, 0.5006, 0.6947], ["O", 0.3478, 0.2802, 0.7886], ["Sc", 0.4257, 0.1567, 0.805], ["O", 0.6691, 0.3082, 0.9576], ["O", 0.1765, 0.3274, 0.9588], ["O", 0.6624, 0.3532, 0.6721], ["Sc", 0.8371, 0.0599, 0.8127], ["O", 0.6949, 0.9097, 0.7818], ["Sc", 0.2081, 0.2899, 0.8205], ["Zr", 0.0156, 0.3454, 0.9341], ["O", 0.8466, 0.1598, 0.958], ["O", 0.877, 0.4349, 0.8402], ["O", 0.3297, 0.5321, 0.7223], ["Sc", 0.8411, 0.4904, 0.9301], ["O", 0.2023, 0.1159, 0.8389], ["N", 0.16, 0.8549, 0.8492], ["O", 0.1791, 0.005, 0.907], ["O", 0.3188, 0.4468, 0.85], ["Sc", 0.1767, 0.1567, 0.9325], ["Zr", 0.2849, 0.8224, 0.8176], ["Zr", 0.5022, 0.2876, 0.9307], ["O", 0.5249, 0.5376, 0.6706], ["Sc", 0.8125, 0.0071, 0.6872], ["O", 0.468, 0.8287, 0.7239], ["Zr", 0.8329, 0.3275, 0.6949], ["Zr", 0.3037, 0.0541, 0.8681], ["N", 0.4415, 0.0197, 0.8395], ["Zr", 0.355, 0.5, 0.9322], ["O", 0.673, 0.8892, 0.8376], ["O", 0.6351, 0.3375, 0.8076], ["O", 0.507, 0.4965, 0.9598], ["O", 0.5998, 0.6222, 0.838], ["N", 0.0008, 0.0061, 0.671]]}, "definitions": "The barrier for holes is the channel's valence edge less the insulator's, and that for electrons is the insulator's conduction edge less the channel's. By our own rule, the glass's valence edge passes over one filled level for every 20 anions, which in oxides usually puts it 0.2 to 0.7 eV under the highest, and with nitrogen can put it further. Its conduction edge passes over up to as many empty levels that are spread over fewer than ten atoms.", "notes_on_the_results": {"known_limit": "Against 12 measured cases on GaN and SiC, ten of this method's conduction edges were within about 0.8 eV, as often high as low. MgO's was about 3 eV too low, and that of an oxide of Al and Ti 1.5 eV too high. So a change in the barrier for electrons between insulators was no better than predicting none. "}, "run_times": ["r²SCAN and HSE06 on the channel's crystal (4 atoms): 11 s on 16 vCPUs (Intel Xeon).", "melt, quench and vibrations of the glass with PET-MAD, 6 runs (104 atoms): 1,438 to 1,556 s each on 4 vCPUs (AMD EPYC).", "r²SCAN relaxation of the glass in the DFT code, 6 runs (104 atoms): 113 to 595 s each on 16 vCPUs (AMD EPYC, Intel Xeon).", "levels of the glass in the DFT code, once with HSE06 and twice with dielectric-dependent PBE0, 6 runs (104 atoms): 227 to 418 s each on 16 vCPUs (AMD EPYC, Intel Xeon).", "melt and quench of the insulator on the channel with PET-MAD, 10 runs (288 atoms): 774 to 1,894 s each on 16 vCPUs (AMD EPYC).", "r²SCAN relaxation of the stack in the DFT code, 10 runs (378 atoms): 366 to 869 s each on 16 vCPUs (AMD EPYC, Intel Xeon)."]}